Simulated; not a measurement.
{"formula": "Al7BN8", "space_group": "Cm", "property": "point defect", "of": {"defect": "Sn on Al's site", "site": ["Al", "4b", 0.3422, 0.2446, 0.1726]}, "method": {"name": "DD-RSH-CAM supercell at one k-point, with the atoms relaxed from where r²SCAN left them after a search in PBEsol, and corrected for its size, with r²SCAN's changes of energy in a larger supercell of 240 atoms", "program": "VASP 6.6.1, with our DFT code for the band gap and the permittivities, and pydefect 0.10.1 for the correction", "known_error": "Seventeen donors' levels were 0.19 eV from measured ones on average, but the six deeper than 0.1 eV were 0.4 off and the worst 1.7; those tests had no larger supercell and no relaxation in the hybrid. This method failed a later check on impurities of many sorts, though it would have passed without the cases in Ge. It missed 6 of 24 measured levels, and we allowed at most a fifth. With each missed one put at a band edge, it was off by 19% of the gap on average, and a guess of mid-gap by 28%. That leaves out 82 more, which it hadn't settled or hadn't been run for. Of the 17 in hosts other than Ge it missed 3, and was off by 14%, against that guess's 25%."}, "notes": ["Only the nearest neighbours are listed, so longer bonds may be left out. An element's sites are numbered in the order in which the structure lists them.", "The remaining notes are on the crystal's structure and ground state.", "The gap in r²SCAN is typically 20 to 30% too narrow, by our tests."], "caution": "Some of these results are doubtful; see the notes after them.", "values": {"host_band_gap_eV": 5.96, "stable_charges": [1, 0, -1], "transition_levels": [{"charges": "+1/0", "above_valence_band_eV": 4.42, "below_conduction_band_eV": 1.55}, {"charges": "0/-1", "above_valence_band_eV": 4.55, "below_conduction_band_eV": 1.41}], "capture_of_a_carrier": {"charge_before": 0, "captures": "hole", "zero_phonon_line_eV": 4.42, "relaxation_energy_eV": 1.3, "mean_phonon_energy_meV": 78, "huang_rhys_factor": 16.6, "classical_barrier_to_nonradiative_capture_eV": 1.88, "emission_peak_if_radiative_eV": 3.12, "emission_width_at_300_K_eV": 0.79}}, "structure": {"cell": {"a": 9.765, "b": 6.091, "c": 7.182, "beta": 132.7}, "sites": [["Al", "2a", 0, 0, 0], ["Al", "2a", 0.0951, 0, 0.6771], ["Al", "2a", 0.5158, 0, 0.004], ["Al", "4b", 0.2637, 0.2519, 0.5113], ["Al", "4b", 0.3422, 0.2446, 0.1726], ["B", "2a", 0.5887, 0, 0.6741], ["N", "2a", 0.3235, 0, 0.0039], ["N", "2a", 0.4203, 0, 0.6709], ["N", "2a", 0.7938, 0, 0.9766], ["N", "2a", 0.9055, 0, 0.6749], ["N", "4b", 0.0727, 0.2707, 0.5221], ["N", "4b", 0.1504, 0.2458, 0.1743]], "relaxed_in": "r²SCAN", "starting_structure": "an ordered model of a disordered alloy, made by putting other elements into a structure from the Materials Project or the Crystallography Open Database and relaxing it with the learned potential PET-OMat"}, "ground_state": {"method": "r²SCAN", "program": "our DFT code", "energy_above_hull_meV_per_atom": 136, "magnetic_order": "none"}, "notes_on_the_results": {"notes": ["Charges from +1 to −1 were calculated, in a supercell of 96 atoms whose images lie 9.8 Å apart. There, at one mean-value k-point, away from Γ, VASP relaxed 55 defect structures with PBEsol, and then, with r²SCAN, the best at each charge that the defect held. A relaxation stops, often at its first step in the second functional, once it is predicted to gain under 4 meV more in the first or 8 meV in the second, and that gain is counted. One that runs out of steps may have up to 50 meV left. The size correction (after Kumagai and Oba) uses a static permittivity of 8.9 to 9.6 by axis. Each of three sites of Al had its own search through the charges. The numbers here are for the site Al5, on which the defect costs least in r²SCAN, to within 0.05 eV, at a charge of 0. Of the five sites that Al has, only three were calculated.", "VASP then relaxed the perfect cell and three of the defect's structures in DD-RSH-CAM, on the same lattice. The perfect cell's atoms moved by up to 0.01 Å, which gained 0.01 eV, and the defect's structures were given the same moves beforehand. The valence-band top is the perfect cell's highest level, moved by r²SCAN's step from its k-point to the true top. The gap of 5.96 eV is DD-RSH-CAM's by our DFT code on r²SCAN's structure, plus the 0.01 eV by which relaxing widened it at the cell's k-point. DD-RSH-CAM's share of exact exchange falls from 100% at short range to 23% at long range, which is the inverse of the crystal's electronic permittivity, and is half way between at 0.3 Å.", "With r²SCAN, VASP also relaxed the states that are stable or nearly so in a larger supercell, of 240 atoms whose images lie 14.4 Å apart, and corrected them likewise. That changed their energies by −0.02 eV at +1, −0.03 eV at 0 and −0.02 eV at −1. DD-RSH-CAM wasn't run in that cell, and its energies at those charges are given the same changes.", "As the Fermi level rises through the gap, the defect's charge goes from +1 to 0, then −1. (+1/0) lies 4.42 eV above the valence-band top and 1.55 eV below the conduction-band bottom. (0/−1) lies 4.55 eV above the valence-band top and 1.41 eV below the conduction-band bottom.", "Counting from the valence-band top, the study from r²SCAN's energies, in HSE06's gap of 5.1 eV, has (+1/0) at 3.88 eV; (0/−1) at 4.06 eV. That puts (+1/0) 1.20 eV and (0/−1) 1.03 eV below HSE06's conduction-band bottom.", "At a charge of +1, it has 4 N at 1.99 to 2.05 Å, where Al had 4 N at 1.85 to 1.93 Å. At a charge of 0, with one unpaired electron and 70% of the atoms' spin on two N and one Sn, it has 4 N at 2.05 to 2.12 Å, where Al had 4 N at 1.85 to 1.93 Å. At a charge of −1, it has 4 N at 2.10 to 2.15 Å, where Al had 4 N at 1.85 to 1.93 Å, and lies 0.3 Å off the site.", "The defect's own relaxation in DD-RSH-CAM gained 0.02 eV at +1, 0.02 eV at 0 and 0.03 eV at −1.", "At a charge of 0 the defect can capture a hole from the valence-band top, which frees 4.42 eV. The atoms then move, by 2.3 amu^½ Å in mass-weighted distance, and give 1.30 eV to phonons, so the emission peaks at 3.12 eV. Of that relaxation, 0.25 eV is the correction for the cell's size, mostly for the ions' polarisation beyond it. The motion and its forces are only those within the cell. By the forces that set off that motion, the phonons' mean energy is 78 meV, and so the Huang–Rhys factor is 17. That makes the band 0.75 eV wide at half its height in the cold, and 0.79 eV at 300 K. The two states' parabolas cross 1.9 eV up, which is the classical barrier to capture without light. Any error in DD-RSH-CAM's gap passes into these energies. Stiff modes rule the phonons' mean energy, so the Huang–Rhys factor is a lower bound. This hybrid's light wasn't checked against measurement.", "The levels on the other sites are only for information, and are from r²SCAN's energies in the first supercell, counted from HSE06's valence-band top. On Al4 it costs 0.20 eV more in mid-gap, and has (+1/0) at 3.97 eV; (0/−1) at 4.12 eV. On Al3 it costs 0.38 eV more in mid-gap, and has (+1/0) at 4.04 eV; (0/−1) unsettled at 4.40 eV.", "The charge 0 is stable by only 0.06 eV, which is within this method's error, so it may not be stable at all.", "The functionals r²SCAN, HSE06 and DD-RSH-CAM agree that this defect can turn positive (a donor level) or negative (an acceptor level), and that it is stable at a charge of +1, 0 and −1. A level counts here however deep it is, and needn't dope the crystal. Of the levels that can be compared, (0/−1) differs most: r²SCAN, HSE06 and DD-RSH-CAM put it 80%, 77% and 76% of the way up their gaps, and differ by 4% of the gap. These results aren't independent: each hybrid starts from r²SCAN's structures and spins and tries no other charge, and r²SCAN takes HSE06's band edges.", "Across a series of dopants on Al's site in this crystal, r²SCAN, HSE06 and DD-RSH-CAM agree on the trend of the levels that all three give as values. Among 6 dopants, 19 pairs of those levels have the same charges and lie at least 5% of the gap apart in some functional, and all three put 19 of these pairs in the same order. That leaves out any level that one of them doesn't settle, on which they may agree less. On whether a dopant can turn positive, negative, both or neither anywhere in the gap, they agree for 6 of the 6 whose stable charges all three give."]}, "run_times": {"this_property": ["Our DFT code, r²SCAN DFPT permittivity and Born charges with their ground state (16 atoms, 4×4×4 k-mesh, further k-points of its own for the field's response): 8 s on 16 vCPUs (AMD EPYC).", "Our DFT code, RPA@r²SCAN dielectric matrix at one q-point with its ground state (16 atoms, 4 k-points, 655 empty bands, 150 eV screening cutoff): 11 s on 16 vCPUs (AMD EPYC).", "Our DFT code, DD-RSH-CAM single point (16 atoms, 32 k-points): 24 s on 16 vCPUs (AMD EPYC).", "Our DFT code, r²SCAN single point (16 atoms, 4×4×4 k-mesh): 10 s on 4 vCPUs (AMD EPYC).", "Our DFT code, HSE06 single point (16 atoms, 32 k-points): 18 s on 16 vCPUs (AMD EPYC).", "Our DFT code, r²SCAN single point with band energies (16 atoms, 108 k-points, bands at 4 k-points): 11 s on 4 vCPUs (AMD EPYC).", "Our DFT code, r²SCAN DFPT Γ-point phonons, permittivity and Born charges with their ground state (16 atoms, 4×4×4 k-mesh, further k-points of its own for the field's response): 24 s on 16 vCPUs (AMD EPYC).", "pydefect, finite-size charge corrections, 68 runs: 2 to 4 s each on 4 vCPUs, summing to 2.5 min.", "Its runs, timed or not, include those on the perfect crystal, and the semilocal search for the defect's structures."]}}